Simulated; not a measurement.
{"material": "WGe₂ on InGaAs₂(001)", "family": "semiconductors under one contact", "design": {"semiconductor": "InGaAs2", "face": "(001)", "contact": "WGe2"}, "name": "WGe₂ on InGaAs₂(001)", "semiconductor": "InGaAs2", "semiconductor_face": "(001)", "contact": "WGe2", "contact_structure": "MoSi₂ type", "contact_space_group": "I4/mmm", "spin": "none, so any magnetic order is left out", "terminating_element": null, "segregated_element": null, "method": "Periodic cells of alternating semiconductor and contact, each with two interfaces and its own orientation of the contact, which takes the strain. The learned potential PET-MAD chose each cell's endings and arrangement. Our DFT code then relaxed all but the semiconductor's middle in r²SCAN (PAW, 480 eV). A barrier joins r²SCAN's Fermi level to the bulk's HSE06 band edges through the electrostatic potential in that middle, with spin–orbit coupling in the valence edge. It and the interface energy are means of the cell's two interfaces. The interface energy is against the bulk semiconductor and the strained contact, whose strain energy is the learned potential's, at the chemical potentials given, which are in the middle of any range that is left free, and against the pure element for any added atoms. That with no reservoir has each cell at the potentials that favour it least, of those that the two crystals allow with the difference between the two mixed elements held as given. A relaxation has settled once its forces are under 0.12 eV/Å and the next step promises under 0.03 eV, or once they are under 0.35 eV/Å and two steps have gained under 0.03 eV.", "check_against_measurements": {"summary": "The calculated electron barriers were compared with 84 published values, for cleanly laid metals and a few silicides on 16 semiconductors, and their difference between two semiconductors under one contact was 0.42 eV off (root mean square), or 0.38 eV without two partly finished cases. Diamond, SiC, GaN and ZnO were then set aside, as their barriers had been 0.6 to 1.2 eV off in separate checks of changing the contact, and on the other eleven it was 0.30 eV off, against 0.58 eV for predicting none, with barriers that were 0.16 eV too low on average, and nearly 0.4 eV on ZnS, ZnTe and CdTe. The difference between two contacts on one III–V crystal was worse than predicting none, and so was that between two nitrides or other such compounds on Si or Ge. On Ge, counting a later comparison, six of the seven contacts that were calculated under 0.35 eV measure 0.49 to 0.60. The ordered alloys, InAs, GaSb, AlSb, AlP, BP, BAs, BeTe, CdSe, the polar faces of CdS, compound contacts on any of these but Si and Ge, hole barriers, interface energies and the effect of changing the face are unchecked.", "properties": {"electron barrier": {"bar": "missed, with an error in a change of 0.42 eV, against a bar of 0.40 and 1.50 for predicting no change, once two partly finished cases are counted", "least_change_taken_as_resolved": "0.45 eV"}}, "failed": {"a barrier's change between two contacts on one III–V crystal": "an error in a change of 0.22 eV, against a bar of 0.40 and 0.17 for predicting no change", "a barrier's change between two nitrides or other such compounds on Si or Ge": "an error in a change of 0.36 eV, against a bar of 0.40 and 0.26 for predicting no change"}}, "notes": ["arsenic's chemical potential is against its layers as r²SCAN relaxed them, which lie much further apart than in grey arsenic", "every interface is clean and at 0 K; the search lets the outer 3 to 4 Å of each crystal mix, which for a reactive metal can take up most or all of the contact, as that may be only 11 Å thick", "the search is short and can miss the lowest arrangement, and the barriers have no image lowering or band bending", "the k-mesh is shifted to leave out the zone's centre, so states at a band's very edge aren't sampled; a negative barrier means that the Fermi level lies in the band, and its size is rough", "VASP supplied the band edges' small steps from the k-mesh to the true extrema, and the spin–orbit shift", "the two mixed elements' chemical potentials differ as the energies of formation of InAs and GaAs do, or as nearly as the contact allows", "InGaAs₂ is an ordered crystal, which stands for the alloy with equal parts"], "caution": "Some of these results are doubtful; see the notes after them.", "electron_barrier_eV": 0.03, "hole_barrier_eV": 0.49, "hse06_band_gap_eV": 0.52, "interface_energy_J_per_m2": 1.38, "interface_energy_with_no_reservoir_J_per_m2": 1.56, "values_are": "means over the cells", "cells_without_a_result": 0, "barrier_standard_error_eV": 0.1, "barrier_standard_error_is": "from the 0.14 eV by which such a contact's cells usually scatter", "chemical_potentials_against_the_elements_eV": {"In": -0.36, "Ga": -0.49, "As": -0.36, "W": 0.13, "Ge": 0.13}, "cells": [{"contact_face": "(112)", "contact_strains_percent": [-1.2, -1.5], "area_angstrom2": 86.3, "formula": "As44Ga20Ge54In20W24", "electron_barrier_eV": 0.09, "hole_barrier_eV": 0.43, "interface_energy_J_per_m2": 1.3, "rough_electron_barriers_at_the_semiconductors_upper_and_lower_faces_from_the_field_in_its_middle_eV": [-0.05, 0.23], "k_mesh": [4, 4, 1], "largest_force_eV_per_angstrom": 0.076, "relaxation_settled": true, "thickest_mixed_layer_angstrom": 0.0, "contact_atoms": 78, "contact_atoms_over_3.6_angstrom_from_the_semiconductors": 57, "structure_from_the_learned_potential": {"lattice_angstrom": [[4.154, 8.308, 0.0], [-8.308, 4.154, 0.0], [3.653, 0.009, 39.559]], "species": ["Ge", "Ge", "Ge", "Ge", "Ge", "Ge", "Ge", "Ge", "W", "W", "W", "W", "Ge", "Ge", "Ge", "Ge", "Ge", "Ge", "As", "As", "As", "As", "In", "In", "In", "In", "In", "As", "As", "As", "As", "As", "Ga", "Ga", "Ga", "Ga", "Ga", "As", "As", "As", "As", "As", "In", "In", "In", "In", "In", "As", "As", "As", "As", "As", "Ga", "Ga", "Ga", "Ga", "Ga", "As", "As", "As", "As", "As", "In", "In", "In", "In", "In", "As", "As", "As", "As", "As", "Ga", "Ga", "Ga", "Ga", "Ga", "As", "As", "As", "As", "As", "In", "In", "In", "In", "In", "As", "As", "As", "As", "As", "Ga", "Ga", "Ga", "Ga", "Ga", "As", "As", "As", "As", "As", "Ge", "Ge", "Ge", "Ge", "Ge", "Ge", "Ge", "Ge", "Ge", "W", "W", "W", "W", "Ge", "Ge", "Ge", "Ge", "Ge", "Ge", "Ge", "W", "W", "W", "W", "Ge", "Ge", "Ge", "Ge", "Ge", "Ge", "Ge", "Ge", "W", "W", "W", "W", "Ge", "Ge", "Ge", "Ge", "Ge", "Ge", "Ge", "Ge", "W", "W", "W", "W", "Ge", "Ge", "Ge", "Ge", "Ge", "Ge", "Ge", "Ge", "W", "W", "W", "W"], "cartesian_positions_angstrom": [[0.532, 5.834, -15.562], [-1.508, 1.686, -15.559], [-3.605, 7.942, -15.463], [-5.68, 3.75, -15.438], [0.561, 8.444, -14.74], [-5.754, 6.366, -14.73], [-1.572, 4.312, -14.704], [-3.638, 10.494, -14.608], [-5.779, 8.974, -14.271], [-3.588, 2.678, -14.316], [-1.52, 6.924, -14.217], [-7.826, 4.813, -14.208], [-3.593, 5.58, -13.568], [-1.462, 9.554, -13.557], [2.636, 7.411, -13.498], [0.505, 3.281, -13.492], [0.553, 6.079, -12.705], [-1.61, 1.859, -12.727], [-4.248, 3.823, -12.125], [-4.997, 8.206, -11.959], [-6.669, 4.228, -11.965], [-2.496, 7.834, -11.796], [1.998, 5.883, -10.308], [-6.151, 6.253, -10.306], [-2.208, 10.278, -10.351], [-1.997, 2.756, -10.207], [-2.058, 5.685, -10.103], [-0.016, 10.383, -8.794], [0.06, 2.176, -8.665], [-4.229, 10.405, -8.682], [0.026, 6.208, -8.581], [-4.157, 6.202, -8.599], [-4.212, 4.103, -7.302], [-4.146, 8.318, -7.288], [0.0, 0.055, -7.332], [0.028, 4.162, -7.209], [0.03, 8.352, -7.331], [-6.258, 4.146, -5.923], [2.11, 4.154, -5.89], [2.09, 8.324, -5.943], [-2.107, 4.139, -5.924], [-2.051, 8.318, -5.945], [-2.077, 10.385, -4.323], [-6.231, 6.231, -4.323], [2.077, 6.231, -4.323], [-2.077, 2.077, -4.323], [-2.077, 6.231, -4.323], [-4.154, 2.077, -2.726], [-4.154, 6.231, -2.726], [-4.154, 10.385, -2.726], [0.0, 2.077, -2.726], [0.0, 6.231, -2.726], [-4.154, 4.154, -1.363], [-4.154, 8.308, -1.363], [0.0, 0.0, -1.363], [0.0, 4.154, -1.363], [0.0, 8.308, -1.363], [-6.231, 4.154, 0.0], [2.077, 4.154, 0.0], [2.077, 8.308, 0.0], [-2.077, 4.154, 0.0], [-2.077, 8.308, 0.0], [-2.077, 10.385, 1.597], [-6.231, 6.231, 1.597], [2.077, 6.231, 1.597], [-2.077, 2.077, 1.597], [-2.077, 6.231, 1.597], [-4.154, 2.077, 3.195], [-4.154, 6.231, 3.195], [-4.154, 10.385, 3.195], [0.0, 2.077, 3.195], [0.0, 6.231, 3.195], [-4.154, 4.154, 4.557], [-4.154, 8.308, 4.557], [0.0, 0.0, 4.557], [0.0, 4.154, 4.557], [0.0, 8.308, 4.557], [-6.229, 4.192, 5.924], [2.085, 4.144, 5.943], [2.079, 8.296, 5.948], [-2.082, 4.11, 5.92], [-2.083, 8.313, 5.928], [-2.137, 6.199, 7.465], [-2.049, 10.422, 7.48], [2.114, 6.215, 7.544], [-2.088, 2.055, 7.555], [-6.246, 6.243, 7.566], [-0.051, 6.137, 9.021], [-4.184, 2.121, 9.139], [-4.07, 10.43, 9.147], [-4.153, 6.244, 9.168], [-0.014, 2.005, 9.2], [-0.066, 8.227, 10.275], [-0.091, 4.114, 10.466], [-4.023, 8.361, 10.473], [-4.167, 4.193, 10.573], [-4.13, 12.421, 10.634], [2.112, 4.282, 11.659], [1.906, 8.166, 11.718], [-1.917, 8.228, 11.892], [-2.125, 4.133, 11.962], [-6.211, 4.258, 12.19], [-2.686, 1.877, 13.085], [-1.088, 10.288, 13.1], [1.666, 6.118, 13.254], [-5.896, 6.654, 13.335], [-1.925, 6.206, 13.624], [0.109, 2.772, 14.471], [-4.014, 4.561, 14.664], [3.487, 7.191, 14.662], [-3.08, 9.314, 14.916], [-4.012, 7.08, 15.191], [-6.118, 3.221, 15.219], [0.078, 5.307, 15.195], [-1.804, 1.173, 15.366], [0.32, 7.851, 15.603], [-1.915, 3.733, 15.806], [-6.133, 5.791, 15.933], [-5.85, 8.769, 15.985], [-4.075, 2.071, 16.378], [-1.897, 6.369, 16.548], [-8.13, 4.233, 16.665], [-1.948, 8.906, 17.258], [2.17, 6.894, 17.255], [-4.06, 4.75, 17.314], [0.09, 2.676, 17.263], [-1.964, 1.16, 17.947], [-6.066, 3.156, 17.892], [0.231, 5.229, 17.817], [-4.075, 7.362, 17.813], [-4.092, 9.951, 18.42], [0.075, 7.885, 18.52], [-6.143, 5.85, 18.595], [-1.995, 3.768, 18.572], [-1.988, 6.335, 19.269], [-6.134, 8.41, 19.293], [-4.056, 2.18, 19.292], [-8.21, 4.261, 19.292], [2.203, 6.842, 19.906], [-1.98, 8.924, 19.901], [0.108, 2.694, 19.931], [-4.042, 4.766, 19.952], [-4.078, 7.39, 20.613], [0.056, 5.324, 20.605], [-6.172, 3.226, 20.628], [-2.018, 1.152, 20.643], [-2.002, 3.752, 21.323], [-6.145, 5.817, 21.292], [0.065, 7.9, 21.306], [-4.073, 9.977, 21.277], [-6.138, 8.413, 21.978], [-1.979, 6.331, 22.023], [-8.206, 4.251, 22.012], [-4.056, 2.178, 22.029], [-4.1, 4.785, 22.697], [0.028, 2.739, 22.64], [-2.029, 8.96, 22.655], [2.095, 6.888, 22.666], [-2.0, 1.143, 23.279], [-6.167, 3.234, 23.32], [0.077, 5.308, 23.31], [-4.098, 7.391, 23.312]]}, "structure_relaxed_in_r2scan": {"lattice_angstrom": [[4.154, 8.308, 0.0], [-8.308, 4.154, 0.0], [3.639, 0.012, 39.557]], "species": ["Ge", "Ge", "Ge", "Ge", "Ge", "Ge", "Ge", "Ge", "W", "W", "W", "W", "Ge", "Ge", "Ge", "Ge", "Ge", "Ge", "As", "As", "As", "As", "In", "In", "In", "In", "In", "As", "As", "As", "As", "As", "Ga", "Ga", "Ga", "Ga", "Ga", "As", "As", "As", "As", "As", "In", "In", "In", "In", "In", "As", "As", "As", "As", "As", "Ga", "Ga", "Ga", "Ga", "Ga", "As", "As", "As", "As", "As", "In", "In", "In", "In", "In", "As", "As", "As", "As", "As", "Ga", "Ga", "Ga", "Ga", "Ga", "As", "As", "As", "As", "As", "In", "In", "In", "In", "In", "As", "As", "As", "As", "As", "Ga", "Ga", "Ga", "Ga", "Ga", "As", "As", "As", "As", "As", "Ge", "Ge", "Ge", "Ge", "Ge", "Ge", "Ge", "Ge", "Ge", "W", "W", "W", "W", "Ge", "Ge", "Ge", "Ge", "Ge", "Ge", "Ge", "W", "W", "W", "W", "Ge", "Ge", "Ge", "Ge", "Ge", "Ge", "Ge", "Ge", "W", "W", "W", "W", "Ge", "Ge", "Ge", "Ge", "Ge", "Ge", "Ge", "Ge", "W", "W", "W", "W", "Ge", "Ge", "Ge", "Ge", "Ge", "Ge", "Ge", "Ge", "W", "W", "W", "W"], "cartesian_positions_angstrom": [[0.529, 5.836, -15.542], [-1.515, 1.697, -15.543], [-3.603, 7.944, -15.439], [-5.697, 3.745, -15.439], [0.529, 8.465, -14.68], [-5.749, 6.366, -14.675], [-1.577, 4.322, -14.633], [-3.63, 10.491, -14.564], [-5.788, 8.973, -14.296], [-3.614, 2.712, -14.311], [-1.536, 6.92, -14.224], [-7.843, 4.834, -14.209], [-3.6, 5.58, -13.529], [-1.521, 9.6, -13.524], [2.639, 7.408, -13.491], [0.51, 3.267, -13.499], [0.578, 6.098, -12.706], [-1.661, 1.82, -12.749], [-4.268, 3.798, -12.099], [-5.007, 8.194, -11.917], [-6.709, 4.202, -11.926], [-2.482, 7.827, -11.772], [1.969, 5.938, -10.308], [-6.12, 6.243, -10.316], [-2.198, 10.244, -10.341], [-1.943, 2.668, -10.228], [-2.063, 5.605, -10.12], [0.006, 10.378, -8.788], [0.093, 2.162, -8.649], [-4.233, 10.407, -8.684], [0.003, 6.217, -8.569], [-4.146, 6.182, -8.587], [-4.21, 4.092, -7.29], [-4.15, 8.307, -7.295], [0.006, 0.042, -7.323], [0.031, 4.17, -7.202], [0.025, 8.349, -7.322], [-6.26, 4.142, -5.912], [2.113, 4.157, -5.886], [2.091, 8.324, -5.938], [-2.105, 4.138, -5.919], [-2.06, 8.321, -5.942], [-2.077, 10.385, -4.323], [-6.231, 6.231, -4.323], [2.077, 6.231, -4.323], [-2.077, 2.077, -4.323], [-2.077, 6.231, -4.323], [-4.154, 2.077, -2.726], [-4.154, 6.231, -2.726], [-4.154, 10.385, -2.726], [0.0, 2.077, -2.726], [0.0, 6.231, -2.726], [-4.154, 4.154, -1.363], [-4.154, 8.308, -1.363], [0.0, 0.0, -1.363], [0.0, 4.154, -1.363], [0.0, 8.308, -1.363], [-6.231, 4.154, 0.0], [2.077, 4.154, 0.0], [2.077, 8.308, 0.0], [-2.077, 4.154, 0.0], [-2.077, 8.308, 0.0], [-2.077, 10.385, 1.597], [-6.231, 6.231, 1.597], [2.077, 6.231, 1.597], [-2.077, 2.077, 1.597], [-2.077, 6.231, 1.597], [-4.154, 2.077, 3.195], [-4.154, 6.231, 3.195], [-4.154, 10.385, 3.195], [0.0, 2.077, 3.195], [0.0, 6.231, 3.195], [-4.154, 4.154, 4.557], [-4.154, 8.308, 4.557], [0.0, 0.0, 4.557], [0.0, 4.154, 4.557], [0.0, 8.308, 4.557], [-6.228, 4.192, 5.918], [2.086, 4.145, 5.934], [2.08, 8.296, 5.94], [-2.08, 4.113, 5.906], [-2.084, 8.309, 5.916], [-2.134, 6.196, 7.462], [-2.04, 10.413, 7.475], [2.128, 6.214, 7.544], [-2.075, 2.06, 7.548], [-6.24, 6.244, 7.57], [-0.043, 6.133, 9.003], [-4.168, 2.114, 9.12], [-4.059, 10.419, 9.14], [-4.146, 6.252, 9.163], [-0.01, 2.006, 9.194], [-0.06, 8.224, 10.273], [-0.088, 4.123, 10.465], [-3.994, 8.361, 10.494], [-4.177, 4.183, 10.557], [-4.108, 12.414, 10.631], [2.118, 4.266, 11.637], [1.934, 8.14, 11.691], [-1.891, 8.223, 11.902], [-2.141, 4.138, 11.932], [-6.2, 4.268, 12.178], [-2.615, 1.864, 13.087], [-1.024, 10.309, 13.102], [1.627, 6.074, 13.228], [-5.886, 6.634, 13.334], [-1.925, 6.179, 13.645], [0.138, 2.801, 14.468], [-4.003, 4.577, 14.659], [3.509, 7.244, 14.631], [-3.053, 9.328, 14.863], [-4.028, 7.105, 15.198], [-6.091, 3.226, 15.239], [0.069, 5.321, 15.192], [-1.793, 1.181, 15.394], [0.317, 7.851, 15.62], [-1.925, 3.754, 15.749], [-6.131, 5.795, 15.904], [-5.742, 8.988, 15.709], [-4.086, 2.062, 16.369], [-1.919, 6.38, 16.548], [-8.12, 4.226, 16.678], [-1.943, 8.914, 17.282], [2.17, 6.889, 17.265], [-4.063, 4.748, 17.319], [0.047, 2.647, 17.25], [-1.984, 1.144, 17.957], [-6.077, 3.164, 17.908], [0.256, 5.198, 17.807], [-4.112, 7.393, 17.787], [-4.12, 9.936, 18.424], [0.054, 7.864, 18.511], [-6.145, 5.868, 18.576], [-2.008, 3.772, 18.555], [-1.997, 6.324, 19.286], [-6.161, 8.396, 19.346], [-4.063, 2.174, 19.314], [-8.208, 4.272, 19.306], [2.183, 6.842, 19.913], [-2.002, 8.926, 19.903], [0.079, 2.686, 19.934], [-4.058, 4.768, 19.956], [-4.096, 7.389, 20.628], [0.037, 5.328, 20.603], [-6.185, 3.227, 20.647], [-2.041, 1.145, 20.66], [-2.026, 3.753, 21.332], [-6.17, 5.823, 21.298], [0.041, 7.904, 21.303], [-4.099, 9.984, 21.28], [-6.165, 8.421, 22.017], [-1.995, 6.336, 22.051], [-8.225, 4.25, 22.047], [-4.081, 2.18, 22.061], [-4.121, 4.8, 22.706], [0.014, 2.732, 22.641], [-2.046, 8.958, 22.667], [2.078, 6.886, 22.688], [-2.018, 1.152, 23.292], [-6.189, 3.248, 23.35], [0.047, 5.306, 23.34], [-4.125, 7.399, 23.33]]}}, {"contact_face": "(001)", "contact_strains_percent": [-1.2, -1.2], "area_angstrom2": 86.3, "formula": "As40Ga20Ge56In24W24", "electron_barrier_eV": -0.03, "hole_barrier_eV": 0.55, "interface_energy_J_per_m2": 1.46, "rough_electron_barriers_at_the_semiconductors_upper_and_lower_faces_from_the_field_in_its_middle_eV": [0.03, -0.1], "k_mesh": [4, 4, 1], "largest_force_eV_per_angstrom": 0.065, "relaxation_settled": true, "thickest_mixed_layer_angstrom": 1.7, "contact_atoms": 80, "contact_atoms_over_3.6_angstrom_from_the_semiconductors": 60, "structure_from_the_learned_potential": {"lattice_angstrom": [[4.154, 8.308, 0.0], [-8.308, 4.154, 0.0], [-0.499, -0.998, 40.714]], "species": ["W", "W", "W", "W", "W", "W", "W", "W", "Ge", "Ge", "Ge", "Ge", "Ge", "Ge", "Ge", "Ge", "Ge", "Ge", "Ge", "In", "In", "In", "In", "In", "As", "As", "As", "As", "As", "Ga", "Ga", "Ga", "Ga", "Ga", "As", "As", "As", "As", "As", "In", "In", "In", "In", "In", "As", "As", "As", "As", "As", "Ga", "Ga", "Ga", "Ga", "Ga", "As", "As", "As", "As", "As", "In", "In", "In", "In", "In", "As", "As", "As", "As", "As", "Ga", "Ga", "Ga", "Ga", "Ga", "As", "As", "As", "As", "As", "In", "In", "In", "In", "In", "As", "As", "As", "As", "As", "Ga", "Ga", "Ga", "Ga", "Ga", "As", "As", "As", "As", "As", "Ge", "Ge", "In", "In", "In", "In", "Ge", "Ge", "Ge", "Ge", "Ge", "Ge", "Ge", "Ge", "Ge", "Ge", "Ge", "W", "W", "W", "W", "W", "W", "W", "W", "Ge", "Ge", "Ge", "Ge", "Ge", "Ge", "Ge", "Ge", "Ge", "Ge", "Ge", "Ge", "Ge", "Ge", "Ge", "Ge", "W", "W", "W", "W", "W", "W", "W", "W", "Ge", "Ge", "Ge", "Ge", "Ge", "Ge", "Ge", "Ge", "Ge", "Ge", "Ge", "Ge", "Ge", "Ge", "Ge", "Ge"], "cartesian_positions_angstrom": [[-1.426, 8.803, -14.525], [0.686, 2.583, -14.506], [-2.421, 11.911, -14.5], [2.756, 6.735, -14.49], [1.709, 9.819, -14.474], [-4.518, 7.764, -14.474], [-0.365, 5.675, -14.499], [-3.486, 4.633, -14.379], [-3.5, 9.838, -13.035], [-1.25, 3.528, -13.078], [-2.44, 6.778, -13.05], [-0.438, 10.819, -13.026], [0.498, 7.709, -13.128], [-5.592, 5.786, -12.978], [4.012, 8.822, -13.088], [1.765, 4.688, -12.978], [-3.061, 4.477, -11.646], [-2.841, 9.48, -10.616], [-1.213, 11.258, -10.565], [2.237, 8.251, -11.288], [-1.933, 2.429, -10.105], [-6.047, 5.607, -10.288], [-2.23, 6.83, -10.194], [1.899, 5.606, -10.352], [-4.292, 10.218, -8.757], [0.215, 2.125, -8.7], [-0.099, 6.191, -8.755], [-4.072, 2.189, -8.605], [-4.181, 6.255, -8.552], [-4.118, 4.2, -7.206], [-4.201, 8.298, -7.221], [-0.002, -0.006, -7.39], [0.007, 4.183, -7.28], [0.005, 8.285, -7.357], [-6.256, 4.144, -5.944], [2.051, 4.175, -5.887], [2.086, 8.304, -5.985], [-2.043, 4.145, -5.894], [-2.064, 8.307, -5.944], [-2.077, 10.385, -4.323], [-6.231, 6.231, -4.323], [2.077, 6.231, -4.323], [-2.077, 2.077, -4.323], [-2.077, 6.231, -4.323], [-4.154, 2.077, -2.726], [-4.154, 6.231, -2.726], [-4.154, 10.385, -2.726], [0.0, 2.077, -2.726], [0.0, 6.231, -2.726], [-4.154, 4.154, -1.363], [-4.154, 8.308, -1.363], [0.0, 0.0, -1.363], [0.0, 4.154, -1.363], [0.0, 8.308, -1.363], [-6.231, 4.154, 0.0], [2.077, 4.154, 0.0], [2.077, 8.308, 0.0], [-2.077, 4.154, 0.0], [-2.077, 8.308, 0.0], [-2.077, 10.385, 1.597], [-6.231, 6.231, 1.597], [2.077, 6.231, 1.597], [-2.077, 2.077, 1.597], [-2.077, 6.231, 1.597], [-4.154, 2.077, 3.195], [-4.154, 6.231, 3.195], [-4.154, 10.385, 3.195], [0.0, 2.077, 3.195], [0.0, 6.231, 3.195], [-4.154, 4.154, 4.557], [-4.154, 8.308, 4.557], [0.0, 0.0, 4.557], [0.0, 4.154, 4.557], [0.0, 8.308, 4.557], [-6.225, 4.16, 5.926], [2.075, 4.143, 5.936], [2.073, 8.309, 5.916], [-2.077, 4.159, 5.937], [-2.075, 8.282, 5.925], [-2.052, 10.372, 7.487], [2.025, 6.239, 7.508], [-2.057, 2.07, 7.513], [-6.208, 6.223, 7.546], [-2.098, 6.227, 7.555], [-4.16, 10.402, 9.032], [0.018, 10.329, 9.114], [0.006, 2.11, 9.134], [-0.021, 6.247, 9.175], [-4.155, 6.182, 9.189], [-4.206, 8.366, 10.403], [-8.293, 4.145, 10.407], [-4.106, 4.028, 10.528], [-0.058, 4.175, 10.536], [-0.03, 8.316, 10.556], [-6.23, 4.15, 11.821], [2.07, 4.143, 11.845], [-2.232, 8.373, 11.865], [2.176, 8.272, 11.868], [-2.068, 4.089, 11.973], [2.02, 6.186, 13.181], [-2.225, 10.471, 13.222], [-5.485, 6.215, 13.452], [-2.546, 6.174, 13.594], [-1.598, 2.087, 13.703], [-0.039, 9.435, 14.282], [-0.054, 6.776, 14.327], [-4.299, 10.415, 14.661], [0.738, 1.89, 15.206], [-2.883, 5.764, 16.598], [3.338, 7.72, 16.665], [-3.996, 8.868, 16.672], [-1.961, 2.62, 16.657], [1.202, 3.797, 16.67], [-6.006, 4.624, 16.685], [0.173, 6.741, 16.728], [-0.916, 9.846, 16.755], [0.17, 1.559, 18.026], [-5.011, 6.778, 18.117], [-3.977, 3.644, 18.125], [1.224, 8.818, 18.137], [-1.906, 7.804, 18.153], [-0.868, 4.682, 18.139], [2.253, 5.723, 18.159], [-2.936, 10.911, 18.166], [3.297, 7.815, 19.394], [-3.978, 8.836, 19.409], [-0.842, 9.877, 19.414], [0.166, 6.755, 19.42], [1.208, 3.623, 19.372], [-6.058, 4.702, 19.375], [-2.952, 5.72, 19.36], [-1.889, 2.596, 19.369], [1.221, 8.835, 20.832], [2.252, 5.719, 20.838], [-2.938, 10.919, 20.837], [-1.906, 7.794, 20.835], [-0.867, 4.678, 20.826], [0.178, 1.57, 20.832], [-5.016, 6.763, 20.825], [-3.973, 3.651, 20.823], [-0.858, 9.879, 22.186], [0.174, 6.76, 22.181], [3.293, 7.805, 22.179], [-3.982, 8.838, 22.18], [-2.945, 5.718, 22.18], [-1.903, 2.604, 22.176], [1.212, 3.643, 22.178], [-6.053, 4.688, 22.175], [1.214, 8.838, 23.525], [2.256, 5.721, 23.524], [-2.933, 10.919, 23.525], [-1.908, 7.8, 23.519], [-0.865, 4.678, 23.521], [0.184, 1.572, 23.522], [-5.019, 6.759, 23.525], [-3.982, 3.645, 23.512], [-0.841, 9.878, 24.968], [0.178, 6.758, 24.94], [3.292, 7.812, 24.958], [-3.99, 8.848, 24.952], [-2.951, 5.705, 24.962], [-1.929, 2.602, 24.966], [1.223, 3.657, 24.967], [-6.032, 4.676, 24.984]]}, "structure_relaxed_in_r2scan": {"lattice_angstrom": [[4.154, 8.308, 0.0], [-8.308, 4.154, 0.0], [-0.468, -0.828, 40.753]], "species": ["W", "W", "W", "W", "W", "W", "W", "W", "Ge", "Ge", "Ge", "Ge", "Ge", "Ge", "Ge", "Ge", "Ge", "Ge", "Ge", "In", "In", "In", "In", "In", "As", "As", "As", "As", "As", "Ga", "Ga", "Ga", "Ga", "Ga", "As", "As", "As", "As", "As", "In", "In", "In", "In", "In", "As", "As", "As", "As", "As", "Ga", "Ga", "Ga", "Ga", "Ga", "As", "As", "As", "As", "As", "In", "In", "In", "In", "In", "As", "As", "As", "As", "As", "Ga", "Ga", "Ga", "Ga", "Ga", "As", "As", "As", "As", "As", "In", "In", "In", "In", "In", "As", "As", "As", "As", "As", "Ga", "Ga", "Ga", "Ga", "Ga", "As", "As", "As", "As", "As", "Ge", "Ge", "In", "In", "In", "In", "Ge", "Ge", "Ge", "Ge", "Ge", "Ge", "Ge", "Ge", "Ge", "Ge", "Ge", "W", "W", "W", "W", "W", "W", "W", "W", "Ge", "Ge", "Ge", "Ge", "Ge", "Ge", "Ge", "Ge", "Ge", "Ge", "Ge", "Ge", "Ge", "Ge", "Ge", "Ge", "W", "W", "W", "W", "W", "W", "W", "W", "Ge", "Ge", "Ge", "Ge", "Ge", "Ge", "Ge", "Ge", "Ge", "Ge", "Ge", "Ge", "Ge", "Ge", "Ge", "Ge"], "cartesian_positions_angstrom": [[-1.497, 8.692, -14.476], [0.667, 2.4, -14.486], [-2.382, 11.636, -14.544], [2.795, 6.498, -14.508], [1.638, 9.773, -14.543], [-4.433, 7.607, -14.537], [-0.441, 5.52, -14.459], [-3.384, 4.398, -14.389], [-3.62, 9.727, -13.009], [-1.279, 3.305, -13.0], [-2.633, 6.549, -13.068], [-0.402, 10.735, -13.052], [-0.372, 7.514, -12.48], [-5.95, 7.115, -12.531], [5.125, 8.908, -12.596], [1.383, 5.338, -12.592], [-3.259, 4.396, -11.661], [-2.904, 9.486, -10.618], [-1.158, 11.183, -10.58], [2.468, 8.283, -12.242], [-1.847, 2.07, -10.32], [-6.014, 5.6, -10.267], [-2.166, 6.909, -10.242], [1.894, 6.373, -10.128], [-4.236, 10.298, -8.694], [0.203, 2.087, -8.712], [-0.177, 6.252, -8.607], [-3.933, 2.122, -8.665], [-4.108, 6.23, -8.578], [-4.046, 4.157, -7.256], [-4.233, 8.285, -7.247], [0.048, 0.026, -7.346], [0.012, 4.135, -7.298], [-0.02, 8.325, -7.282], [-6.189, 4.143, -5.949], [2.04, 4.165, -5.892], [2.102, 8.306, -5.96], [-2.018, 4.143, -5.887], [-2.109, 8.323, -5.927], [-2.077, 10.385, -4.323], [-6.231, 6.231, -4.323], [2.077, 6.231, -4.323], [-2.077, 2.077, -4.323], [-2.077, 6.231, -4.323], [-4.154, 2.077, -2.726], [-4.154, 6.231, -2.726], [-4.154, 10.385, -2.726], [0.0, 2.077, -2.726], [0.0, 6.231, -2.726], [-4.154, 4.154, -1.363], [-4.154, 8.308, -1.363], [0.0, 0.0, -1.363], [0.0, 4.154, -1.363], [0.0, 8.308, -1.363], [-6.231, 4.154, 0.0], [2.077, 4.154, 0.0], [2.077, 8.308, 0.0], [-2.077, 4.154, 0.0], [-2.077, 8.308, 0.0], [-2.077, 10.385, 1.597], [-6.231, 6.231, 1.597], [2.077, 6.231, 1.597], [-2.077, 2.077, 1.597], [-2.077, 6.231, 1.597], [-4.154, 2.077, 3.195], [-4.154, 6.231, 3.195], [-4.154, 10.385, 3.195], [0.0, 2.077, 3.195], [0.0, 6.231, 3.195], [-4.154, 4.154, 4.557], [-4.154, 8.308, 4.557], [0.0, 0.0, 4.557], [0.0, 4.154, 4.557], [0.0, 8.308, 4.557], [-6.232, 4.152, 5.915], [2.073, 4.153, 5.923], [2.072, 8.32, 5.906], [-2.079, 4.164, 5.927], [-2.078, 8.284, 5.916], [-2.068, 10.367, 7.492], [2.023, 6.25, 7.501], [-2.069, 2.079, 7.516], [-6.234, 6.224, 7.524], [-2.109, 6.228, 7.558], [-4.176, 10.4, 9.033], [0.002, 10.342, 9.102], [-0.003, 2.112, 9.126], [-0.02, 6.24, 9.156], [-4.188, 6.187, 9.159], [-4.258, 8.352, 10.403], [-8.293, 4.147, 10.405], [-4.134, 4.053, 10.509], [-0.044, 4.175, 10.539], [-0.047, 8.314, 10.533], [-6.24, 4.167, 11.824], [2.048, 4.124, 11.897], [-2.25, 8.332, 11.802], [2.155, 8.293, 11.829], [-2.09, 4.137, 11.928], [2.015, 6.219, 13.187], [-2.234, 10.421, 13.132], [-5.525, 6.165, 13.602], [-2.593, 6.193, 13.618], [-1.706, 2.111, 13.621], [-0.084, 9.487, 14.336], [-0.081, 6.824, 14.327], [-4.259, 10.389, 14.62], [0.526, 1.846, 15.217], [-2.9, 5.743, 16.578], [3.481, 7.67, 16.619], [-3.958, 8.886, 16.638], [-1.961, 2.643, 16.672], [1.233, 3.791, 16.629], [-5.882, 4.733, 16.632], [0.168, 6.714, 16.718], [-0.868, 9.842, 16.781], [0.201, 1.518, 17.891], [-4.992, 6.792, 18.103], [-3.959, 3.65, 18.137], [1.248, 8.824, 18.131], [-1.881, 7.787, 18.141], [-0.836, 4.667, 18.126], [2.29, 5.749, 18.128], [-2.862, 10.913, 18.159], [3.336, 7.817, 19.387], [-3.937, 8.863, 19.404], [-0.79, 9.847, 19.433], [0.19, 6.752, 19.429], [1.234, 3.631, 19.36], [-6.036, 4.707, 19.374], [-2.928, 5.723, 19.373], [-1.861, 2.587, 19.378], [1.255, 8.836, 20.847], [2.287, 5.714, 20.842], [-2.906, 10.912, 20.84], [-1.883, 7.795, 20.848], [-0.834, 4.68, 20.838], [0.204, 1.569, 20.852], [-4.979, 6.768, 20.832], [-3.938, 3.645, 20.832], [-0.836, 9.872, 22.179], [0.205, 6.756, 22.208], [3.326, 7.798, 22.171], [-3.953, 8.832, 22.182], [-2.901, 5.718, 22.172], [-1.855, 2.608, 22.179], [1.241, 3.638, 22.182], [-6.023, 4.69, 22.179], [1.275, 8.803, 23.561], [2.258, 5.737, 23.563], [-2.931, 10.961, 23.545], [-1.856, 7.781, 23.536], [-0.787, 4.692, 23.562], [0.233, 1.539, 23.566], [-5.031, 6.741, 23.545], [-3.957, 3.65, 23.523], [-0.823, 9.876, 24.917], [0.2, 6.771, 25.146], [3.307, 7.8, 25.161], [-3.971, 8.85, 24.92], [-2.908, 5.717, 24.95], [-1.87, 2.612, 24.969], [1.235, 3.649, 25.107], [-5.973, 4.646, 25.15]]}}], "notes_on_the_results": {"notes": ["in cell 1 the two interfaces together are rich in the semiconductor's anions, as the search could choose among a face's endings and add atoms; a real contact with fewer to draw on could have another barrier", "at electron barriers under 0.17 eV the Fermi level is inside r²SCAN's own conduction band, whose electrons may hold the barrier up", "in 1 of its 2 cells the two crystals have mixed, so the interface isn't abrupt: the barrier there is that of the mixed layer found, and not of the contact's own crystal and face, and the interface energy includes the heat of that reaction, as far as this thin cell and short search let it go", "the search could add or remove atoms at the chemical potentials given, as if from a reservoir, and the interface energy includes what that gained; had the two crystals been their only source, with pure elements left over or the alloy's proportions shifted, the same cells would give 1.56 J/m², or less if those elements reacted in turn", "along (001) this ordered alloy is a stack of pure planes, and the search tried only three of each face's four endings, so which parent compound's layer meets the contact, and a surplus of up to a plane, may come from that limit or from only a slight preference", "the calculated gap is 0.2 to 0.4 eV narrower than the measured one"]}, "run_times": ["structure search with the learned potential PET-MAD, 4 runs (135 to 185 atoms): 932 to 1,255 s each on 16 vCPUs (AMD EPYC).", "r²SCAN relaxation in our DFT code, 2 runs (162 to 164 atoms): 412 to 899 s each on 16 vCPUs (AMD EPYC).", "r²SCAN single point in our DFT code (162 atoms): 459 s on 60 vCPUs (Intel Xeon).", "r²SCAN single point in our DFT code (164 atoms): 140 s on 60 vCPUs (Intel Xeon)."]}